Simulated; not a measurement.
{"formula": "Na3SbO3", "space_group": "I-43m", "property": "point defect", "of": {"defect": "interstitial Sb"}, "method": {"name": "HSE06 supercell at one k-point, with the atoms held where r²SCAN left them after a search in PBEsol, and corrected for its size", "program": "VASP 6.6.1, with our DFT code for the band gap and the permittivities, and pydefect 0.10.1 for the correction"}, "notes": ["The search stops at a charge of +3, though the defect has more electrons to lose. So a level may be missing where the Fermi level is low.", "Each charge's spin was chosen at a k-point that splits degenerate levels, and in PBEsol unless another came close there, so a higher one may be the true one. Only its likeliest places were calculated, so a lower one may have been missed. Only the nearest neighbours are listed, so longer bonds may be left out.", "The remaining notes are on the crystal's structure and ground state.", "The gap in r²SCAN is typically 20 to 30% too narrow, by our tests."], "caution": "Some of these results are doubtful; see the notes after them.", "values": {"host_band_gap_eV": 4.08, "stable_charges": [3, 1, 0, -1], "further_charges_may_be_stable": true, "transition_levels": [{"charges": "+3/+1", "above_valence_band_eV": 0.67, "below_conduction_band_eV": 3.42}, {"charges": "+1/0", "above_valence_band_eV": 2.1, "below_conduction_band_eV": 1.99}, {"charges": "0/-1", "above_valence_band_eV": 2.48, "below_conduction_band_eV": 1.61}]}, "structure": {"cell": {"a": 9.465}, "sites": [["Na", "24g", 0.1216, 0.1216, 0.3972], ["Sb", "8c", 0.3547, 0.3547, 0.3547], ["O", "24g", 0.1304, 0.1304, 0.6486]], "relaxed_in": "r²SCAN", "starting_structure": "a calculated one from the Materials Project"}, "ground_state": {"method": "r²SCAN", "program": "our DFT code", "energy_above_hull_meV_per_atom": 0, "magnetic_order": "none"}, "notes_on_the_results": {"notes": ["Charges from +3 to −3 were calculated, in a supercell of 56 atoms whose images lie 9.5 Å apart. There, at one mean-value k-point, away from Γ, VASP relaxed 24 defect structures with PBEsol, and then, with r²SCAN, the best at each charge that the defect held. A relaxation stops, often at its first step in the second functional, once it is predicted to gain under 4 meV more in the first or 8 meV in the second, and that gain is counted. One that runs out of steps may have up to 50 meV left. The size correction (after Kumagai and Oba) uses a static permittivity of 6.5.", "VASP then ran HSE06 on six of the defect's structures and on the perfect cell, with the atoms held. Those are the states that were stable in r²SCAN or might become so, and the hybrid hasn't tested any other charge. The valence-band top is the perfect cell's highest level, moved by r²SCAN's step from its k-point to the true top, and the gap of 4.1 eV is HSE06's by our DFT code. These values leave out spin–orbit coupling, which narrows the ground state's gap by 0.05 eV.", "As the Fermi level rises through the gap, the defect's charge goes from +3 to +1, then 0, then −1. (+3/+1) lies 0.67 eV above the valence-band top and 3.42 eV below the conduction-band bottom. It takes more than one electron at once (negative U), and there the charge +2 lies 0.15 eV higher. (+1/0) lies 2.10 eV above the valence-band top and 1.99 eV below the conduction-band bottom. (0/−1) lies 2.48 eV above the valence-band top and 1.61 eV below the conduction-band bottom.", "Counting from the valence-band top, the study from r²SCAN's energies, in the same gap, has (+3/+1) at 0.61 eV; (+1/0) at 2.03 eV; (0/−1) at 2.46 eV.", "At a charge of +3, it has 4 O at 2.06 to 2.16 Å, and one Na atom has moved 1.9 Å away from it. At a charge of +1, it has 2 O at 1.94 to 2.17 Å, and one Sb atom has moved 1.4 Å away from it. At a charge of 0, with one unpaired electron and 41% of the atoms' spin on one Sb, it has 2 O at 1.94 to 1.98 Å, and one Sb atom has moved 1.6 Å away from it. At a charge of −1, it has 1 O at 2.01 Å, and one Sb atom has moved 1.3 Å away from it.", "HSE06 often makes so wide a gap too narrow, by a few tenths of an eV or, in the widest, by over 2 eV, so levels may lie further from one edge or both than is given, and one just inside the true gap may be missed."], "on_the_method": {"known_error": "This sort of defect wasn't checked systematically, but donors' levels deeper than 0.1 eV were 0.3 eV from measured ones on average, and anion vacancies' 0.5 eV."}}, "run_times": {"this_property": ["Our DFT code, HSE06 single point with band energies (28 atoms, 3×3×3 k-mesh, bands at 2 k-points): 69 s on 16 vCPUs (AMD EPYC).", "Our DFT code, r²SCAN single point with band energies (28 atoms, 4×4×4 k-mesh, bands at 4 k-points): 17 s on 4 vCPUs (AMD EPYC).", "Our DFT code, r²SCAN DFPT Γ-point phonons, permittivity and Born charges with their ground state (28 atoms, 3×3×3 k-mesh, further k-points of its own for the field's response): 50 s on 16 vCPUs (AMD EPYC).", "pydefect, finite-size charge corrections, 33 runs: 2 to 3 s each on 4 vCPUs (AMD EPYC), summing to 74 s.", "Its runs, timed or not, include those on the perfect crystal, and the semilocal search for the defect's structures."]}}